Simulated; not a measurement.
{"formula": "Lu2CuO4", "space_group": "I4/mmm", "property": "relaxed structure and formation energy", "method": {"name": "r²SCAN+U (U = 3 eV on Cu)", "program": "dft", "known_error": "On oxides, oxysalts and halides of mono- and divalent Cu in our tests, each left out of the fit of its elements' energies, it missed measured formation enthalpies by 0.02 eV per atom on average. Its competing phases and elements may have used one too. Put on one zero, their energies agreed within 0.13 meV per atom in nine of ten, but about one magnetic run in fifty ended in another state."}, "notes": ["A learned potential took the relaxation's first steps, and DFT finished it. No distortion of lower symmetry was looked for, except any that an order of spins or orbitals brings, so the crystal may be unstable against one.", "The hull is built from a list of measured and predicted phases of these elements, in the same method. Most of those were relaxed by a learned potential and then loosely by DFT, which in a few left the potential's cell as it was.", "The energies of the metals with a U, and of O₂, F₂ and Cl₂, each have a shift that is fitted to measured formation enthalpies.", "A label such as O1 counts that element's sites, in the structure's order.", "The formation energy is relative to hcp Lu (ferromagnetic in r²SCAN+U, unlike the real metal; the moments lower it by about 25 meV per atom), Cu's fitted energy and O₂'s fitted energy.", "Our list of phases has no other structure of this formula, so none was compared.", "Its gap is called direct or indirect in the zone of the magnetic cell, which is twice as large as the crystal's primitive cell and folds its bands.", "In our tests on ten oxides and oxychlorides of divalent Cu, the gap in r²SCAN with a U missed measured ones by 0.4 eV on average, and was from 1.0 too narrow to 0.4 too wide.", "r²SCAN+U can choose the wrong magnetic order, or give one to a crystal that really has none."], "caution": "Some of these results are doubtful; see the notes after them.", "values": {"formation_energy_eV_per_atom": -2.969, "energy_above_hull_meV_per_atom": 84, "band_gap_eV": 1.1, "gap_is_direct": false, "least_direct_gap_eV": 1.57, "density_g_per_cm3": 9.65, "volume_Å3_per_atom": 11.74, "magnetic_order": "antiferromagnetic", "kind_of_order_is_decided_in_this_method": true, "net_moment_μB_per_formula_unit": 0.0, "dimensions_of_bonding": 3, "is_polar": false, "nearest_neighbours_Å": {"Cu–O": 1.9, "Lu–O": 2.2}, "neighbours": {"Lu": "8 O (4 at 2.20 and 4 at 2.57 Å) [LuO₈ cube]", "Cu": "4 O at 1.90 Å [CuO₄ square]", "O1": "2 Cu at 1.90 Å (180° apart) and 4 Lu at 2.57 Å", "O2": "4 Lu at 2.20 Å"}, "shortest_distances_of_other_pairs_Å": {"Lu–Cu": 3.2, "Lu–Lu": 3.45, "Cu–Cu": 3.81}, "lowest_mixture_of_other_formulas": [{"formula": "Lu2O3", "space_group": "Ia-3", "share_of_atoms": 0.714, "formation_energy_eV_per_atom": -3.949, "structure_is_from": "the Materials Project"}, {"formula": "CuO", "space_group": "C2/c", "share_of_atoms": 0.286, "formation_energy_eV_per_atom": -0.813, "structure_is_from": "the Materials Project"}], "energy_above_that_mixture_meV_per_atom": 84}, "structure": {"cell": {"a": 3.807, "c": 11.34}, "sites": [["Lu", "4e", 0, 0, 0.3481], ["Cu", "2a", 0, 0, 0], ["O", "4c", 0, 0.5, 0], ["O", "4d", 0, 0.5, 0.25]], "relaxed_in": "r²SCAN+U (U = 3 eV on Cu)", "before_relaxation": {"source": "a calculated one from the Alexandria database", "space_group": "I4/mmm", "cell": {"a": 3.813, "c": 11.38}, "sites": [["Lu", "4e", 0, 0, 0.3469], ["Cu", "2a", 0, 0, 0], ["O", "4c", 0, 0.5, 0], ["O", "4d", 0, 0.5, 0.25]]}}, "notes_on_the_results": {"notes": ["The relaxed crystal is itself among the listed phases, one built by analogy with a form of Gd₂CuO₄.", "Occupations of the d shells' natural orbitals, out of 1 for each spin, with U = 3 eV on Cu: Cu, majority 1.00 × 3, 0.97 × 2 and minority 1.00 × 3, 0.97, 0.45.", "The electrons with a U may settle in several states, and this is the lowest that a search found in this cell."]}, "run_times": {"relaxation_and_ground_state": ["The learned potential PET-MAD, first guess at the structure, which DFT may not use (7 atoms): 13 s on 4 vCPUs (AMD EPYC).", "r²SCAN+U single point, 11 runs: from 6 s (7 atoms, 100 k-points, spin-polarised) to 64 s (14 atoms, 256 k-points, spin-polarised) on 4 vCPUs, summing to 4.3 min.", "r²SCAN+U search for the lowest filling of the orbitals, 2 runs (spin-polarised, light settings): 9 s (14 atoms, 3×3×3 k-mesh) and 16 s (7 atoms, 32 k-points) on 4 vCPUs (Intel Xeon).", "r²SCAN+U relaxation (7 atoms, 512 k-points, spin-polarised, 6 steps): 10 s on 4 vCPUs (AMD EPYC 9R05).", "r²SCAN+U single point with band energies, 4 runs (14 atoms, 256 k-points, spin-polarised): from 24 s (bands at 15 k-points) to 62 s (bands at 47 k-points) on 4 vCPUs, summing to 2.9 min.", "Together these used 32 vCPU-minutes."]}}